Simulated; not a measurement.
{"formula": "FeCoSi", "space_group": "P-62m", "property": "Bader charges", "method": {"name": "r²SCAN, with Bader's analysis of the density", "program": "our DFT code", "known_error": "In our tests on over 100 crystals, our DFT code's and VASP's mean charges of an element differed by 0.01 e in the median, and by about 0.3 e at most, in perchlorates, where our DFT code's match a calculation with all the electrons."}, "notes": ["Sites are numbered by element in the order of the structure's list, and are given only where an element's atoms differ by 0.05 e or more.", "A Bader charge is not an oxidation state: in a salt it's usually smaller, and in an alloy it also counts how the atoms share the space.", "Our own script averages the atoms' charges, and gives any maximum of the density on a bond between two like atoms of a non-metal or metalloid to those atoms.", "Electrons between the atoms, as in an electride, count as an atom's unless the density has a maximum there.", "The remaining notes are on the crystal's structure and ground state.", "r²SCAN puts the magnetic metals Cr, Fe and Co too low in energy beside many of their compounds, so one that has been made can seem unstable, most of all where that element is among its competing phases.", "r²SCAN can give a metal moments that are too large, or that the real one lacks, and can choose the wrong order."], "structure": {"cell": {"a": 5.916, "c": 3.375}, "sites": [["Fe", "3f", 0.4139, 0, 0], ["Co", "3g", 0.7457, 0, 0.5], ["Si", "1a", 0, 0, 0], ["Si", "2d", "1/3", "2/3", 0.5]], "relaxed_in": "r²SCAN", "starting_structure": "a calculated one from the Open Quantum Materials Database"}, "values": {"mean_charges_e": {"Fe": 0.39, "Co": -0.51, "Si": 0.12}, "charges_of_unlike_sites_e": {"Si1": 0.16, "Si2": 0.1}, "mean_basin_volumes_Å3": {"Fe": 10.8, "Co": 11.8, "Si": 11.6}}, "ground_state": {"method": "r²SCAN", "program": "our DFT code", "energy_above_hull_meV_per_atom": 109, "magnetic_order": "ferromagnetic"}, "run_times": {"this_property": ["Our DFT code, r²SCAN single point with Bader charges (9 atoms, 1,215 k-points, spin-polarised): 2.8 min on 4 vCPUs (AMD EPYC)."]}}